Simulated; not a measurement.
{"material": "R-3m PdCoO₂(01-15) on P4₂/mnm IrO₂(110)", "family": "joints between two conductors", "design": {"substrate": "IrO2", "film": "PdCoO2", "fit": 1}, "method": "One abrupt interface between two stoichiometric slabs in vacuum, at 0 K, with the film strained to the substrate. Indices are on the axes of each space group's standard setting. Each crystal was relaxed beforehand in r²SCAN+rVV10 in VASP. The learned potential PET-MAD ranked its faces and endings, and with D3 chose the arrangement, and but for magnetic metals and some other magnets set the film's thinning and inner displacements and each slab's far face, which DFT holds as they are. r²SCAN+rVV10 in our DFT code (PAW, 480 eV, dipole correction) relaxed up to 6 Å on each side of the interface, and the same atoms of each slab alone, for up to three pairs of endings. The values are those of the pair with the highest work of separation less the cost of its two cuts, which is the potential's less what the bare slabs gain in DFT.", "check_against_measurements": {"summary": "The works were compared with published values for 30 pairs. The 6 pairs of solid elements, whose values rest on estimated surface energies, were 0.27 J/m² off (root mean square), but the 24 of a metal on a carbide, nitride or boride, mostly measured as liquid drops and then raised by 28% (the median by which the solid metals' calculated surface energies exceed their liquids' measured surface tensions), were 1.3 J/m² too high on average, and their differences hardly beat predicting none (1.15 against 1.26 J/m²). The work functions of 41 faces, nearly all of elements, were 0.31 eV off, and 0.11 eV too low on average. Works between other compounds, and the distance, are unchecked. About a fifth of the library was added after this comparison: most of its magnets, ordered alloys and semimetals, every crystal of over 24 atoms, and those with Pr, Nd or a noble gas.", "properties": {"work of separation": {"bar": "missed, with an error in a change of 1.18 J/m², against a bar of 0.45 and 1.44 for predicting no change", "least_change_taken_as_resolved": "1.45 J/m²"}, "contact potential": {"bar": "missed, with an error in a change of 0.41 eV, against a bar of 0.30 and 0.82 for predicting no change", "least_change_taken_as_resolved": "0.45 eV"}}}, "warnings": ["Nothing tests how far the two crystals would react in time, or whether this interface could be grown. Other faces, endings or oxygen contents can give very different values."], "caution": "Some of these results are doubtful; see the notes after them.", "substrate": {"formula": "IrO2", "space_group": "P4_2/mnm", "lattice_lengths_A": [4.47, 4.47, 3.159], "face": "(110)", "cells_in_the_ending": 1, "outer_planes_before_relaxing": "O, Ir₂O₂ at 1.2 Å, O at 2.4 Å", "on_the_relaxed_bare_face": "each element's outermost atom lies at a depth of 0.0 Å for O and 1.2 Å for Ir", "bare_work_function_eV": 6.05}, "film": {"formula": "PdCoO2", "space_group": "R-3m", "lattice_lengths_A": [2.817, 2.817, 17.74], "face": "(01-15)", "cells_in_the_ending": 1, "outer_planes_before_relaxing": "Pd, CoO₂ at 1.0 Å, Pd at 2.0 Å, CoO₂ at 3.0 Å", "on_the_relaxed_bare_face": "each element's outermost atom lies at a depth of 0.0 Å for Pd, 0.7 Å for O and 0.9 Å for Co", "note": "The lattice lengths are the unstrained crystal's, and the bare levels the strained film's.", "bare_work_function_eV": 4.26}, "fit": "4 cells of PdCoO₂(01-15) on 4 of IrO₂(110), with [12-3-1] along [1-11], in 79.9 Å² and 192 atoms; the film is strained by +3.6% and −4.7% in the plane and +1.1% along its normal", "values": {"work_of_separation_J_per_m2": 2.1, "shortest_distance_across_A": 1.96, "contact_potential_eV": -1.79}, "standard_errors": {}, "definitions": {"work_of_separation_J_per_m2": "The energy to part the interface into two relaxed slabs, with the film still strained.", "shortest_distance_across_A": "The shortest distance between an atom of the substrate and one of the film.", "contact_potential_eV": "The film's work function less the substrate's, on the bare faces that join."}, "search": ["the learned potential PET-MAD, with D3's dispersion, relaxed 32 placings of 2 pairs of endings, and has a work of separation of 1.99 J/m² for this one", "IrO₂ ends, before relaxing and in one cell of its face, in O, Ir₂O₂ at 1.2 Å, O at 2.4 Å", "PdCoO₂ ends, before relaxing and in one cell of its face, in Pd, CoO₂ at 1.0 Å, Pd at 2.0 Å, CoO₂ at 3.0 Å"], "other_endings": ["in the same DFT with PdCoO₂ ending in CoO₂, Pd at 1.1 Å, CoO₂ at 2.1 Å, which ranks 0.78 J/m² behind: contact potential −0.33 eV and work of separation 1.32 J/m², with a bare work function of 5.72 eV for PdCoO₂ and Co–O nearest across (its joined cell's furthest atom, of O, moved 0.44 Å)"], "bonding": "shortest distance across 1.96 Å (Co–O, the film's atom first); contacts within 1.17 times their covalent radii and 0.7 Å of both atoms' shortest: Co–O 2.5 per nm² at 1.96–2.02 Å, Pd–O 3.8 per nm² at 1.99–2.15 Å, Pd–Ir 3.8 per nm² at 2.49–2.54 Å", "structure": {"cell_A": [[3.159, 6.322, 0.0], [-9.477, 6.322, 0.0], [0.0, 0.0, 38.4]], "symbols": "O Ir Ir O O O O Ir Ir O O O O Ir Ir O O O O Ir Ir O O O O Ir Ir O O O O Ir Ir O O O O Ir Ir O O O O Ir Ir O O O O Ir Ir O O O O Ir Ir O O O O Ir Ir O O O O Ir Ir O O O O Ir Ir O O O O Ir Ir O O O O Ir Ir O O O O Ir Ir O O O O Co O Pd O Co O Pd O Co O Pd O Co O Pd O Co O Pd O Co O Pd O Co O Pd O Co O Pd O Co O Pd O Co O Pd O Co O Pd O Co O Pd O Co O Pd O Co O Pd O Co O Pd O Co O Pd O Co O Pd O Co O Pd O Co O Pd O Co O Pd O Co O Pd O Co O Pd O Co O Pd O Co O Pd", "substrate_atoms": 96, "positions_from_the_learned_potential_A": [[-6.32, 6.34, 7.08], [-6.32, 9.5, 8.31], [-4.74, 6.34, 8.23], [-4.74, 8.3, 8.19], [-4.74, 10.7, 8.19], [-6.32, 6.33, 9.48], [-6.32, 9.46, 10.23], [-6.32, 6.32, 11.42], [-4.74, 9.48, 11.43], [-4.74, 11.43, 11.42], [-4.74, 7.53, 11.42], [-6.32, 9.48, 12.65], [-6.32, 6.32, 13.39], [-6.31, 9.48, 14.6], [-4.73, 6.31, 14.61], [-4.73, 8.26, 14.63], [-4.74, 10.69, 14.56], [-6.32, 6.2, 15.8], [-6.29, 9.59, 16.54], [-6.31, 6.42, 17.75], [-4.73, 9.59, 17.79], [-4.73, 11.54, 18.02], [-4.72, 7.63, 17.6], [-6.33, 9.37, 18.97], [-3.16, 6.34, 7.08], [-3.16, 9.5, 8.31], [-1.58, 6.34, 8.23], [-1.58, 8.3, 8.19], [-4.74, 4.38, 8.19], [-3.16, 6.33, 9.48], [-3.16, 9.46, 10.23], [-3.16, 6.32, 11.42], [-1.58, 9.48, 11.43], [-4.74, 5.11, 11.42], [-1.58, 7.53, 11.42], [-3.16, 9.48, 12.65], [-3.16, 6.32, 13.39], [-3.16, 9.49, 14.62], [-1.58, 6.32, 14.61], [-1.58, 8.27, 14.64], [-4.73, 4.37, 14.58], [-3.15, 6.24, 15.83], [-3.15, 9.63, 16.57], [-3.18, 6.4, 17.81], [-4.75, 3.23, 17.83], [-4.75, 5.2, 17.95], [-1.62, 7.59, 17.72], [-3.14, 9.61, 19.07], [-0.0, 0.02, 7.08], [-0.0, 3.18, 8.31], [-7.9, 6.34, 8.23], [-7.9, 8.3, 8.19], [1.58, 4.38, 8.19], [-0.0, 0.01, 9.48], [-0.0, 3.14, 10.23], [-6.32, 12.64, 11.42], [-7.9, 9.48, 11.43], [1.58, 5.11, 11.42], [-7.9, 7.53, 11.42], [0.0, 3.16, 12.65], [0.0, 0.0, 13.39], [-0.01, 3.16, 14.61], [-7.89, 6.31, 14.61], [-7.9, 8.26, 14.65], [1.57, 4.37, 14.59], [-6.33, 12.56, 15.81], [-0.07, 3.24, 16.57], [-0.01, 0.05, 17.74], [1.57, 3.17, 17.71], [1.55, 5.15, 17.95], [-7.91, 7.56, 17.6], [0.07, 3.01, 18.98], [-0.0, 6.34, 7.08], [-3.16, 3.18, 8.31], [1.58, 6.34, 8.23], [-1.58, 1.98, 8.19], [-1.58, 4.38, 8.19], [-0.0, 6.33, 9.48], [-3.16, 3.14, 10.23], [0.0, 6.32, 11.42], [-1.58, 3.16, 11.43], [-1.58, 5.11, 11.42], [-1.58, 1.21, 11.42], [-3.16, 3.16, 12.65], [0.0, 6.32, 13.39], [-3.16, 3.16, 14.63], [1.57, 6.31, 14.61], [-1.58, 1.94, 14.63], [-1.58, 4.37, 14.58], [0.0, 6.32, 15.82], [-3.16, 3.21, 16.6], [-0.05, 6.35, 17.79], [-1.61, 3.14, 17.87], [-1.64, 5.12, 18.11], [-1.62, 1.2, 17.79], [-3.25, 2.94, 19.06], [-1.97, 8.63, 31.32], [-3.29, 2.48, 31.1], [-3.78, 4.29, 31.04], [-2.99, 7.48, 30.12], [-3.15, 2.62, 29.28], [-3.64, 4.42, 29.18], [-4.12, 6.23, 29.03], [-1.06, 7.73, 28.13], [-3.54, 4.49, 27.28], [-4.03, 6.29, 27.14], [-2.14, 6.51, 26.98], [-4.63, 3.28, 26.12], [-3.94, 6.35, 25.25], [-2.05, 6.59, 25.1], [-2.53, 8.39, 24.95], [-5.02, 5.11, 24.13], [-1.95, 6.67, 23.2], [-2.42, 8.48, 23.04], [-0.54, 8.72, 22.87], [-3.08, 5.42, 22.1], [-2.31, 8.55, 21.17], [-3.54, 2.58, 20.96], [-4.14, 4.31, 20.91], [-3.48, 7.15, 20.16], [-4.34, 10.21, 31.32], [-5.66, 4.06, 31.1], [-6.15, 5.87, 31.04], [-5.36, 9.06, 30.12], [-5.52, 4.2, 29.28], [-6.01, 6.0, 29.18], [-6.49, 7.81, 29.03], [-3.43, 9.31, 28.13], [-5.91, 6.07, 27.28], [-6.4, 7.87, 27.14], [-4.51, 8.09, 26.98], [-6.99, 4.86, 26.12], [-6.31, 7.93, 25.25], [-4.41, 8.17, 25.1], [-4.9, 9.96, 24.96], [-7.41, 6.72, 24.11], [-4.31, 8.23, 23.23], [-4.81, 10.02, 23.04], [-2.92, 10.28, 22.87], [-5.41, 6.92, 22.24], [-4.73, 10.08, 21.19], [-2.88, 10.3, 20.93], [-6.53, 5.83, 20.94], [-6.31, 7.59, 19.93], [-6.71, 11.79, 31.32], [-8.03, 5.64, 31.1], [-8.52, 7.45, 31.04], [1.74, 4.32, 30.12], [-7.89, 5.79, 29.28], [-8.38, 7.58, 29.18], [0.62, 3.06, 29.03], [-5.8, 10.89, 28.13], [-8.28, 7.65, 27.28], [0.71, 3.12, 27.14], [-6.88, 9.67, 26.98], [-9.36, 6.44, 26.12], [0.8, 3.2, 25.25], [-6.79, 9.74, 25.1], [2.2, 5.22, 24.97], [-0.28, 1.98, 24.12], [-6.72, 9.8, 23.2], [2.28, 5.29, 23.08], [-5.32, 11.82, 22.94], [-7.83, 8.54, 22.08], [2.34, 5.37, 21.2], [-5.21, 11.88, 21.1], [-8.88, 7.33, 20.91], [1.07, 4.17, 20.25], [0.4, 7.05, 31.32], [-0.92, 0.9, 31.1], [-1.41, 2.71, 31.04], [-0.62, 5.9, 30.12], [-0.78, 1.04, 29.28], [-1.27, 2.84, 29.18], [-1.75, 4.64, 29.03], [1.31, 6.14, 28.13], [-1.17, 2.91, 27.28], [-1.66, 4.7, 27.14], [0.23, 4.93, 26.98], [-2.26, 1.7, 26.12], [-1.57, 4.78, 25.25], [0.31, 5.01, 25.11], [-0.17, 6.82, 24.95], [-2.65, 3.58, 24.08], [0.4, 5.1, 23.23], [-0.08, 6.92, 23.06], [1.81, 7.1, 22.96], [-0.71, 3.86, 22.15], [0.04, 7.05, 21.19], [-1.22, 0.92, 21.12], [-1.69, 2.68, 20.97], [-1.04, 5.82, 20.05]], "relaxed_positions_A": [[-6.32, 6.34, 7.08], [-6.32, 9.5, 8.31], [-4.74, 6.34, 8.23], [-4.74, 8.3, 8.19], [-4.74, 10.7, 8.19], [-6.32, 6.33, 9.48], [-6.32, 9.46, 10.23], [-6.32, 6.32, 11.42], [-4.74, 9.48, 11.43], [-4.74, 11.43, 11.42], [-4.74, 7.53, 11.42], [-6.32, 9.48, 12.65], [-6.32, 6.32, 13.39], [-6.31, 9.49, 14.6], [-4.73, 6.32, 14.6], [-4.74, 8.27, 14.62], [-4.73, 10.69, 14.58], [-6.32, 6.22, 15.78], [-6.3, 9.56, 16.54], [-6.31, 6.38, 17.74], [-4.73, 9.57, 17.78], [-4.74, 11.51, 17.96], [-4.73, 7.62, 17.56], [-6.32, 9.39, 18.97], [-3.16, 6.34, 7.08], [-3.16, 9.5, 8.31], [-1.58, 6.34, 8.23], [-1.58, 8.3, 8.19], [-4.74, 4.38, 8.19], [-3.16, 6.33, 9.48], [-3.16, 9.46, 10.23], [-3.16, 6.32, 11.42], [-1.58, 9.48, 11.43], [-4.74, 5.11, 11.42], [-1.58, 7.53, 11.42], [-3.16, 9.48, 12.65], [-3.16, 6.32, 13.39], [-3.15, 9.49, 14.61], [-1.58, 6.31, 14.6], [-1.59, 8.27, 14.63], [-4.73, 4.37, 14.59], [-3.16, 6.25, 15.81], [-3.14, 9.62, 16.56], [-3.19, 6.4, 17.79], [-4.75, 3.22, 17.81], [-4.74, 5.18, 17.89], [-1.61, 7.59, 17.71], [-3.14, 9.63, 19.05], [-0.0, 0.02, 7.08], [-0.0, 3.18, 8.31], [-7.9, 6.34, 8.23], [-7.9, 8.3, 8.19], [1.58, 4.38, 8.19], [-0.0, 0.01, 9.48], [-0.0, 3.14, 10.23], [-6.32, 12.64, 11.42], [-7.9, 9.48, 11.43], [1.58, 5.11, 11.42], [-7.9, 7.53, 11.42], [0.0, 3.16, 12.65], [0.0, 0.0, 13.39], [-0.01, 3.16, 14.61], [-7.89, 6.32, 14.59], [-7.9, 8.27, 14.63], [1.57, 4.36, 14.59], [-6.32, 12.56, 15.8], [-0.06, 3.24, 16.56], [-0.01, 0.03, 17.73], [1.57, 3.16, 17.71], [1.56, 5.14, 17.88], [-7.91, 7.55, 17.64], [0.06, 3.02, 18.98], [-0.0, 6.34, 7.08], [-3.16, 3.18, 8.31], [1.58, 6.34, 8.23], [-1.58, 1.98, 8.19], [-1.58, 4.38, 8.19], [-0.0, 6.33, 9.48], [-3.16, 3.14, 10.23], [0.0, 6.32, 11.42], [-1.58, 3.16, 11.43], [-1.58, 5.11, 11.42], [-1.58, 1.21, 11.42], [-3.16, 3.16, 12.65], [0.0, 6.32, 13.39], [-3.16, 3.16, 14.63], [1.57, 6.31, 14.6], [-1.58, 1.95, 14.63], [-1.58, 4.37, 14.59], [0.0, 6.31, 15.8], [-3.16, 3.19, 16.6], [-0.04, 6.35, 17.79], [-1.61, 3.13, 17.85], [-1.63, 5.12, 18.1], [-1.59, 1.19, 17.83], [-3.25, 2.92, 19.04], [-1.98, 8.64, 31.32], [-3.3, 2.48, 31.1], [-3.79, 4.29, 31.05], [-3.0, 7.48, 30.13], [-3.16, 2.63, 29.28], [-3.65, 4.43, 29.19], [-4.12, 6.23, 29.04], [-1.07, 7.73, 28.13], [-3.55, 4.5, 27.28], [-4.04, 6.29, 27.14], [-2.15, 6.52, 26.99], [-4.63, 3.28, 26.13], [-3.94, 6.35, 25.25], [-2.06, 6.59, 25.1], [-2.54, 8.4, 24.95], [-5.02, 5.12, 24.12], [-1.96, 6.67, 23.21], [-2.42, 8.48, 23.04], [-0.55, 8.72, 22.88], [-3.09, 5.4, 22.11], [-2.3, 8.54, 21.16], [-3.54, 2.58, 20.96], [-4.16, 4.32, 20.88], [-3.53, 7.13, 20.2], [-4.35, 10.22, 31.32], [-5.67, 4.06, 31.1], [-6.16, 5.87, 31.05], [-5.37, 9.06, 30.13], [-5.53, 4.21, 29.28], [-6.02, 6.01, 29.19], [-6.49, 7.81, 29.04], [-3.44, 9.31, 28.13], [-5.92, 6.08, 27.28], [-6.41, 7.87, 27.14], [-4.52, 8.1, 26.99], [-7.0, 4.86, 26.13], [-6.32, 7.94, 25.25], [-4.42, 8.17, 25.1], [-4.91, 9.97, 24.96], [-7.41, 6.73, 24.1], [-4.32, 8.23, 23.22], [-4.81, 10.03, 23.05], [-2.92, 10.28, 22.88], [-5.44, 6.91, 22.24], [-4.75, 10.07, 21.18], [-2.89, 10.29, 20.95], [-6.54, 5.82, 20.95], [-6.33, 7.58, 19.92], [-6.72, 11.8, 31.32], [-8.03, 5.64, 31.1], [-8.53, 7.45, 31.05], [1.74, 4.32, 30.13], [-7.89, 5.79, 29.28], [-8.39, 7.59, 29.19], [0.61, 3.07, 29.04], [-5.81, 10.89, 28.13], [-8.29, 7.66, 27.28], [0.7, 3.13, 27.14], [-6.89, 9.68, 26.99], [-9.37, 6.44, 26.13], [0.79, 3.21, 25.25], [-6.8, 9.74, 25.1], [2.2, 5.23, 24.98], [-0.28, 1.99, 24.11], [-6.72, 9.8, 23.21], [2.28, 5.3, 23.09], [-5.31, 11.82, 22.94], [-7.84, 8.55, 22.08], [2.34, 5.37, 21.22], [-5.23, 11.88, 21.09], [-8.88, 7.34, 20.91], [1.06, 4.16, 20.27], [0.39, 7.06, 31.32], [-0.93, 0.9, 31.1], [-1.42, 2.71, 31.05], [-0.63, 5.9, 30.13], [-0.79, 1.05, 29.28], [-1.28, 2.85, 29.19], [-1.76, 4.65, 29.04], [1.3, 6.15, 28.13], [-1.18, 2.92, 27.28], [-1.67, 4.71, 27.14], [0.22, 4.94, 26.99], [-2.26, 1.7, 26.13], [-1.58, 4.79, 25.25], [0.31, 5.02, 25.11], [-0.17, 6.82, 24.96], [-2.65, 3.58, 24.09], [0.39, 5.11, 23.24], [-0.08, 6.92, 23.07], [1.81, 7.1, 22.96], [-0.72, 3.86, 22.15], [0.03, 7.04, 21.19], [-1.23, 0.93, 21.12], [-1.69, 2.68, 20.97], [-1.04, 5.82, 20.04]], "largest_force_eV_per_A": 0.03}, "notes_on_the_results": {"warnings": ["The joined cell has rearranged, moving an atom of Pd in PdCoO₂ by 1.4 Å, and another search could end elsewhere."]}, "run_times": ["structure search with the learned potential PET-MAD and D3 (192 atoms): 792 s on 16 vCPUs (AMD EPYC).", "r²SCAN+rVV10 relaxation of a slab in our DFT code, 5 runs (96 to 192 atoms): 68 to 511 s each on 16 vCPUs (AMD EPYC, Intel Xeon).", "r²SCAN+rVV10 single point of a slab in our DFT code, 2 runs (192 atoms): 329 to 472 s each on 60 vCPUs (AMD EPYC, Intel Xeon).", "r²SCAN+rVV10 single point of a slab in our DFT code, 3 runs (96 atoms): 160 to 290 s each on 16 vCPUs (AMD EPYC, Intel Xeon)."]}